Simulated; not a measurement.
{"series": "Ions by the loss of vinyl from Si(vinyl)ₙ, in the gas", "what_changes": "the number of vinyl ligands, n", "about": "These values are gathered from the members' own records, and the series may have further members that aren't given here. A pair of members is compared in the methods that have both. The methods disagree on it if two put it in opposite orders, each by more than any stated margin, and it's otherwise too close to tell if one is within that margin. Signs are counted likewise. A percentage is null where the mean size is within the margin. Agreement between methods doesn't show that they're right.", "quantities": [{"quantity": "the threshold at 0 K of dissociative attachment, with the electron on what is lost, in eV", "methods_and_checks": ["A threshold is the least energy that an electron has to bring for the parts at rest, with no barrier or resonance calculated, and a negative one means that the step gives out energy. Single points in PySCF, in a triple-zeta basis with diffuse functions (quadruple zeta for CCSD(T)), on ωB97X-D3(BJ) structures, with a shared spin–orbit shift and, unless the value is vertical, zero-point energy. A member may never have been made. Each ion has the lowest form that any start reached. Other isomers weren't searched for, and may lie lower. Thresholds of attachment aren't checked against measurements."], "members": [{"member": "e⁻ + Si(vinyl) → Si + C2H3⁻", "ωB97M-V": 2.82, "PBE0-D3(BJ)": 2.94, "r²SCAN-D4": 2.91, "B2GP-PLYP-D3(BJ)": 2.81, "CCSD(T)": 2.74}, {"member": "e⁻ + Si(vinyl)2 → Si(vinyl) + C2H3⁻", "ωB97M-V": 2.97, "PBE0-D3(BJ)": 2.98, "r²SCAN-D4": 2.85, "B2GP-PLYP-D3(BJ)": 3.06, "CCSD(T)": 2.97}, {"member": "e⁻ + Si(vinyl)3 → Si(vinyl)2 + C2H3⁻", "ωB97M-V": 2.15, "PBE0-D3(BJ)": 2.6, "r²SCAN-D4": 2.7, "B2GP-PLYP-D3(BJ)": 2.35, "CCSD(T)": 2.27}, {"member": "e⁻ + Si(vinyl)4 → Si(vinyl)3 + C2H3⁻", "ωB97M-V": 3.46, "PBE0-D3(BJ)": 3.35, "r²SCAN-D4": 3.16, "B2GP-PLYP-D3(BJ)": 3.51, "CCSD(T)": 3.46}], "agreement": {"margin": 0.05, "all methods": {"on_each_member's_sign": {"agree": 4, "disagree": 0}, "on_each_pair's_order": {"agree": 5, "disagree": 1}}, "PBE0-D3(BJ) against ωB97M-V": {"on_each_member's_sign": {"agree": 4, "disagree": 0}, "on_each_pair's_order": {"agree": 5, "disagree": 0, "too_close_to_tell": 1}, "mean_difference": 0.118, "mean_absolute_difference_as_percent_of_the_mean_size": 6.1, "mean_absolute_difference_in_changes_between_members_as_percent_of_their_mean_size": 43.9}, "r²SCAN-D4 against ωB97M-V": {"on_each_member's_sign": {"agree": 4, "disagree": 0}, "on_each_pair's_order": {"agree": 5, "disagree": 1}, "mean_difference": 0.055, "mean_absolute_difference_as_percent_of_the_mean_size": 9.3, "mean_absolute_difference_in_changes_between_members_as_percent_of_their_mean_size": 67.6}, "B2GP-PLYP-D3(BJ) against ωB97M-V": {"on_each_member's_sign": {"agree": 4, "disagree": 0}, "on_each_pair's_order": {"agree": 6, "disagree": 0}, "mean_difference": 0.0825, "mean_absolute_difference_as_percent_of_the_mean_size": 3.1, "mean_absolute_difference_in_changes_between_members_as_percent_of_their_mean_size": 16.4}, "CCSD(T) against ωB97M-V": {"on_each_member's_sign": {"agree": 4, "disagree": 0}, "on_each_pair's_order": {"agree": 6, "disagree": 0}, "mean_difference": 0.01, "mean_absolute_difference_as_percent_of_the_mean_size": 1.8, "mean_absolute_difference_in_changes_between_members_as_percent_of_their_mean_size": 14.7}}}, {"quantity": "the threshold at 0 K of dissociative ionisation, in eV", "methods_and_checks": ["A threshold is the least energy that an electron has to bring for the parts at rest, with no barrier or resonance calculated, and a negative one means that the step gives out energy. Single points in PySCF, in a triple-zeta basis with diffuse functions (quadruple zeta for CCSD(T)), on ωB97X-D3(BJ) structures, with a shared spin–orbit shift and, unless the value is vertical, zero-point energy. A member may never have been made. Each ion has the lowest form that any start reached. Other isomers weren't searched for, and may lie lower. The check that follows covers only the members that are marked as within it. On 16 measured thresholds of dissociative ionisation (of halomethanes, three hydrides and three carbonyls), ωB97M-V is off by a mean of 0.25 eV (2.1%), which passes the limit of 3% that was set beforehand, as do its trends."], "members": [{"member": "e⁻ + Si(vinyl) → Si⁺ + C2H3 + 2 e⁻", "ωB97M-V": 11.41, "PBE0-D3(BJ)": 11.66, "r²SCAN-D4": 11.66, "B2GP-PLYP-D3(BJ)": 11.41, "CCSD(T)": 11.52}, {"member": "e⁻ + Si(vinyl)2 → Si(vinyl)⁺ + C2H3 + 2 e⁻", "ωB97M-V": 10.25, "PBE0-D3(BJ)": 10.37, "r²SCAN-D4": 10.28, "B2GP-PLYP-D3(BJ)": 10.39, "CCSD(T)": 10.44}, {"member": "e⁻ + Si(vinyl)3 → Si(vinyl)2⁺ + C2H3 + 2 e⁻", "ωB97M-V": 10.56, "PBE0-D3(BJ)": 10.62, "r²SCAN-D4": 10.56, "B2GP-PLYP-D3(BJ)": 10.53, "CCSD(T)": 10.72}, {"member": "e⁻ + Si(vinyl)4 → Si(vinyl)3⁺ + C2H3 + 2 e⁻", "ωB97M-V": 10.08, "PBE0-D3(BJ)": 9.99, "r²SCAN-D4": 9.85, "B2GP-PLYP-D3(BJ)": 10.03, "CCSD(T)": 10.2}], "agreement": {"margin": 0.05, "all methods": {"on_each_member's_sign": {"agree": 4, "disagree": 0}, "on_each_pair's_order": {"agree": 6, "disagree": 0}}, "PBE0-D3(BJ) against ωB97M-V": {"on_each_member's_sign": {"agree": 4, "disagree": 0}, "on_each_pair's_order": {"agree": 6, "disagree": 0}, "mean_difference": 0.085, "mean_absolute_difference_as_percent_of_the_mean_size": 1.2, "mean_absolute_difference_in_changes_between_members_as_percent_of_their_mean_size": 25.1}, "r²SCAN-D4 against ωB97M-V": {"on_each_member's_sign": {"agree": 4, "disagree": 0}, "on_each_pair's_order": {"agree": 6, "disagree": 0}, "mean_difference": 0.0125, "mean_absolute_difference_as_percent_of_the_mean_size": 1.2, "mean_absolute_difference_in_changes_between_members_as_percent_of_their_mean_size": 34.2}, "B2GP-PLYP-D3(BJ) against ωB97M-V": {"on_each_member's_sign": {"agree": 4, "disagree": 0}, "on_each_pair's_order": {"agree": 6, "disagree": 0}, "mean_difference": 0.015, "mean_absolute_difference_as_percent_of_the_mean_size": 0.5, "mean_absolute_difference_in_changes_between_members_as_percent_of_their_mean_size": 14.0}, "CCSD(T) against ωB97M-V": {"on_each_member's_sign": {"agree": 4, "disagree": 0}, "on_each_pair's_order": {"agree": 6, "disagree": 0}, "mean_difference": 0.145, "mean_absolute_difference_as_percent_of_the_mean_size": 1.4, "mean_absolute_difference_in_changes_between_members_as_percent_of_their_mean_size": 6.5}}}, {"quantity": "the threshold at 0 K of dissociative attachment, with the electron on what remains, in eV", "methods_and_checks": ["A threshold is the least energy that an electron has to bring for the parts at rest, with no barrier or resonance calculated, and a negative one means that the step gives out energy. Single points in PySCF, in a triple-zeta basis with diffuse functions (quadruple zeta for CCSD(T)), on ωB97X-D3(BJ) structures, with a shared spin–orbit shift and, unless the value is vertical, zero-point energy. A member may never have been made. Each ion has the lowest form that any start reached. Other isomers weren't searched for, and may lie lower. Thresholds of attachment aren't checked against measurements."], "members": [{"member": "e⁻ + Si(vinyl) → Si⁻ + C2H3", "ωB97M-V": 2.24, "PBE0-D3(BJ)": 2.02, "r²SCAN-D4": 1.84, "B2GP-PLYP-D3(BJ)": 2.16, "CCSD(T)": 2.01}, {"member": "e⁻ + Si(vinyl)2 → Si(vinyl)⁻ + C2H3", "ωB97M-V": 2.7, "PBE0-D3(BJ)": 2.32, "r²SCAN-D4": 2.04, "B2GP-PLYP-D3(BJ)": 2.62, "CCSD(T)": 2.52}, {"member": "e⁻ + Si(vinyl)3 → Si(vinyl)2⁻ + C2H3", "ωB97M-V": 1.97, "PBE0-D3(BJ)": 1.99, "r²SCAN-D4": 1.85, "B2GP-PLYP-D3(BJ)": 2.06, "CCSD(T)": 1.97}, {"member": "e⁻ + Si(vinyl)4 → Si(vinyl)3⁻ + C2H3", "ωB97M-V": 2.81, "PBE0-D3(BJ)": 2.7, "r²SCAN-D4": 2.49, "B2GP-PLYP-D3(BJ)": 2.84, "CCSD(T)": 2.77}], "agreement": {"margin": 0.05, "all methods": {"on_each_member's_sign": {"agree": 4, "disagree": 0}, "on_each_pair's_order": {"agree": 5, "disagree": 0, "too_close_to_tell": 1}}, "PBE0-D3(BJ) against ωB97M-V": {"on_each_member's_sign": {"agree": 4, "disagree": 0}, "on_each_pair's_order": {"agree": 5, "disagree": 0, "too_close_to_tell": 1}, "mean_difference": -0.173, "mean_absolute_difference_as_percent_of_the_mean_size": 7.5, "mean_absolute_difference_in_changes_between_members_as_percent_of_their_mean_size": 44.0}, "r²SCAN-D4 against ωB97M-V": {"on_each_member's_sign": {"agree": 4, "disagree": 0}, "on_each_pair's_order": {"agree": 5, "disagree": 0, "too_close_to_tell": 1}, "mean_difference": -0.375, "mean_absolute_difference_as_percent_of_the_mean_size": 15.4, "mean_absolute_difference_in_changes_between_members_as_percent_of_their_mean_size": 57.0}, "B2GP-PLYP-D3(BJ) against ωB97M-V": {"on_each_member's_sign": {"agree": 4, "disagree": 0}, "on_each_pair's_order": {"agree": 6, "disagree": 0}, "mean_difference": -0.01, "mean_absolute_difference_as_percent_of_the_mean_size": 2.9, "mean_absolute_difference_in_changes_between_members_as_percent_of_their_mean_size": 20.8}, "CCSD(T) against ωB97M-V": {"on_each_member's_sign": {"agree": 4, "disagree": 0}, "on_each_pair's_order": {"agree": 5, "disagree": 0, "too_close_to_tell": 1}, "mean_difference": -0.113, "mean_absolute_difference_as_percent_of_the_mean_size": 4.6, "mean_absolute_difference_in_changes_between_members_as_percent_of_their_mean_size": 27.9}}}]}